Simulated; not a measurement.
{"formula": "ZnSeO4", "space_group": "Pnma", "property": "refractive index and optical absorption", "method": {"name": "r²SCAN by independent particles, moved to HSE06's gap, without excitons, local fields, phonons or spin–orbit coupling", "program": "dft", "known_error": "In our tests on 54 crystals with direct gaps over 1.2 eV, it missed the refractive index measured below the gap by 3% on average, while Abbe numbers were about a quarter too high, and absorption near the edge was often only half the measured."}, "notes": ["The remaining notes are on the crystal's structure and ground state.", "The gap in r²SCAN is typically 20 to 30% too narrow, by our tests."], "structure": {"cell": {"a": 9.038, "b": 6.732, "c": 4.917}, "sites": [["Zn", "4a", 0, 0, 0], ["Se", "4c", 0.1803, 0.25, 0.4703], ["O", "4c", 0.1233, 0.25, 0.7899], ["O", "4c", 0.3646, 0.25, 0.4358], ["O", "8d", 0.1246, 0.045, 0.3241]], "relaxed_in": "r²SCAN", "starting_structure": "a calculated one from the Materials Project"}, "values": {"refractive_index_at_long_wavelengths": 1.8, "electronic_permittivity": 3.24, "refractive_index_at_589_nm": 1.83, "refractive_index_at_589_nm_by_polarisation": {"along a": 1.81, "along b": 1.84, "along c": 1.82}, "birefringence_at_long_wavelengths": 0.027, "birefringence_at_589_nm": 0.026, "abbe_number": 45, "onset_of_direct_absorption_at_1_per_μm_eV": 5.29, "onset_above_band_gap_eV": 0.79, "onset_of_direct_absorption_at_10_per_μm_eV": 5.95, "direct_absorption_at_589_nm_per_μm": 0, "efficiency_of_an_ideal_solar_cell_0.5_μm_thick_by_direct_absorption_percent": 0.0}, "ground_state": {"method": "r²SCAN", "program": "dft", "energy_above_hull_meV_per_atom": 0, "magnetic_order": "none"}, "notes_on_the_results": {"notes": ["Every transition is moved up by 1.44 eV, which makes the least direct gap 4.53 eV, as in HSE06. The band gap in HSE06 is 4.50 eV, and without phonons nothing is absorbed between the two.", "The transition across r²SCAN's least direct gap, at Γ, is forbidden or nearly so: its Kane energy 2|p|²/m is under 0.01 eV. The first transition at that point whose mean Kane energy is 1 eV or more lies 1.29 eV higher.", "Direct absorption that is under 1 per μm, but can still matter in a thick piece, begins at the least direct gap of 4.53 eV.", "Some polarisation reaches 1 per μm at 5.25 eV, and at 5.42 eV all of them do, a spread of 0.16 eV. By axis, it is first reached at 5.25 eV along a, 5.33 eV along b and 5.42 eV along c.", "Up to 12 eV, the mean ε₂, smoothed by 0.1 eV, has peaks of 3.2 at 7.6 eV, 4.1 at 10.3 eV and 4.5 at 10.9 eV.", "The onsets share the error of HSE06's gap. In our tests on crystals other than halides to which it gave 4 to 6 eV, HSE06 missed 14 measured band gaps by 0.4 eV on average, nearly always too narrow, and 28 edges of absorption by as much, either way."]}, "run_times": {"this_property": ["HSE06 single point with band energies (24 atoms, 16 k-points, bands at 4 k-points): 31 s on 16 vCPUs (AMD EPYC).", "r²SCAN single point with independent-particle optics, 2 runs (24 atoms, 60 k-points): 32 s (1 k-point for the optics, 37 empty bands) and 9.5 min (67 empty bands, k·p interpolation between the k-points) on 4 vCPUs (AMD EPYC).", "Together these used 48 vCPU-minutes."]}}